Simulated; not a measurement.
{"formula": "TlCrP2O7", "space_group": "P2_1/c", "property": "orbital make-up of the electronic states", "method": {"name": "r²SCAN+U (U = 1 eV on Cr), with Löwdin's projections of the states", "program": "our DFT code", "known_error": "In our tests on eleven compounds of Cr to Ni, VASP's U, which acts on other orbitals than our DFT code's, gave the d states 1 to 9 points more of the valence edge, in one made the lowest empty state another band's, and moved the d states' centre up by up to 0.4 eV and the anion's p down by up to 0.6 in the five where those were compared, while another choice of orbitals often changes a share by 10 to 60% of itself."}, "notes": ["Our DFT code projects the states on free atoms' orbitals, made orthogonal by Löwdin's method, and our own script averages over energy, so counts and shares are approximate.", "A shell's centre is the mean energy of the middle 80% of its filled states, over all its element's atoms, and its marks are the means around their 10% and 90% points. Its count includes its share of the bonds, so a formally empty shell has one too.", "What a shell has below the lowest energy that is counted, as in the 2s bands of N, O and F, is left out, so its count can be short.", "Energies are from the valence-band top, and states are counted down to −12 eV, or −17 for Tl 6s. A shell may have gaps between its marks, so its centre is a mean and needn't be a level. Weight in a distant band can pull a mark far out, and the centre too.", "The U lowers the filled states of the shell that it acts on and raises the empty ones, so these figures depend on its size.", "The shares of the highest filled and the lowest empty state are means over any states that are degenerate with them. Those within 0.3 eV can differ, since a flatter band nearby can outweigh that state.", "The rest of the states lies in shells that aren't named, such as most elements' outer s, or in no orbital, as between the atoms. Most metals' empty p shells aren't projected on, so their neighbours' counts and shares take in part of that weight.", "These states are calculated without spin–orbit coupling, which would split Tl 6p.", "The remaining notes are on the crystal's structure and ground state.", "In our tests on oxides, the gap in r²SCAN with a U missed measured ones by 0.5 eV on average, and was about as often too wide as too narrow.", "r²SCAN+U can choose the wrong magnetic order, or give one to a crystal that really has none."], "structure": {"cell": {"a": 7.481, "b": 9.924, "c": 8.235, "beta": 106.01}, "sites": [["Tl", "4e", 0.181, 0.1857, 0.05], ["Cr", "4e", 0.2377, 0.6006, 0.2613], ["P", "4e", 0.1317, 0.5958, 0.8331], ["P", "4e", 0.4344, 0.633, 0.6891], ["O", "4e", 0.0078, 0.5022, 0.2758], ["O", "4e", 0.0868, 0.7368, 0.7575], ["O", "4e", 0.1446, 0.5895, 0.017], ["O", "4e", 0.3168, 0.6044, 0.5116], ["O", "4e", 0.3314, 0.5546, 0.811], ["O", "4e", 0.371, 0.0745, 0.7672], ["O", "4e", 0.4446, 0.7185, 0.2401]], "relaxed_in": "r²SCAN+U (U = 1 eV on Cr)", "starting_structure": "a measured one from the Crystallography Open Database"}, "values": {"filled_shells": {"Tl 6s": {"electrons_per_atom": 1.9, "centre_eV": -2.36, "lower_mark_eV": -5.0, "upper_mark_eV": -0.7}, "Tl 6p": {"electrons_per_atom": 0.4, "centre_eV": -3.39, "lower_mark_eV": -6.3, "upper_mark_eV": -1.0}, "Cr 3d": {"electrons_per_atom": 4.0, "centre_eV": -2.15, "lower_mark_eV": -6.0, "upper_mark_eV": -0.1}, "P 3p": {"electrons_per_atom": 1.1, "centre_eV": -5.89, "lower_mark_eV": -8.9, "upper_mark_eV": -2.7}, "O 2p": {"electrons_per_atom": 5.0, "centre_eV": -3.54, "lower_mark_eV": -7.2, "upper_mark_eV": -1.0}}, "shares_within_0.3_eV_of_the_valence_band_top_percent": {"Cr 3d": 48, "O 2p": 43, "Tl 6s": 3, "P 3p": 1, "Tl 6p": 1, "the rest": 3}, "shares_within_0.3_eV_of_the_conduction_band_bottom_percent": {"Cr 3d": 70, "O 2p": 12, "P 3p": 2, "Tl 6p": 1, "the rest": 14}, "shares_of_the_highest_filled_state_percent": {"O 2p": 47, "Cr 3d": 45, "Tl 6s": 4, "Tl 6p": 1, "P 3p": 1, "the rest": 3}, "shares_of_the_lowest_empty_state_percent": {"Cr 3d": 72, "O 2p": 12, "P 3p": 2, "the rest": 14}}, "ground_state": {"method": "r²SCAN+U", "program": "our DFT code", "energy_above_hull_meV_per_atom": 0, "magnetic_order": "antiferromagnetic"}, "run_times": {"this_property": ["Our DFT code, r²SCAN+U single point with density of states (44 atoms, 48 k-points, 336-point k-mesh for the density of states, spin-polarised): 9.1 min on 16 vCPUs (AMD EPYC)."]}}